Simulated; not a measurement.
{"formula": "NaAgNpBr6", "space_group": "P-31c", "property": "band gap", "method": {"name": "HSE06, without phonons or spin–orbit coupling", "program": "dft", "known_error": "We have no test on such magnets, and in our tests on four magnetic dioxides of actinides HSE06 missed the measured gap by 0.3 eV on average."}, "notes": ["The least direct gap is taken within one spin.", "HSE06 with spin–orbit coupling isn't set up here for magnets.", "Spin–orbit coupling, which is left out, splits a partly filled f shell, and may change this gap markedly.", "The remaining notes are on the crystal's structure and ground state.", "A partly filled 5f shell has several states in r²SCAN, and a calculation can end in one that is up to 0.1 eV per atom above the lowest, with another gap and another ranking of the magnetic orders.", "The ground state's moments on neptunium are the spins alone, without the orbital moments that spin–orbit coupling brings. The real moments on neptunium, and their order, may be quite different, or they may vanish.", "r²SCAN puts the filled 5f levels of neptunium too high and the empty ones too low, so the real gap may be much wider than r²SCAN's, as it was by 1.5 to 2 eV in our tests of three dioxides.", "r²SCAN+rVV10 can choose the wrong magnetic order, or give one to a crystal that really has none."], "caution": "The crystal's structure or ground state is in some doubt; see the notes after the results.", "structure": {"cell": {"a": 7.071, "c": 12.6}, "sites": [["Na", "2c", "1/3", "2/3", 0.25], ["Ag", "2b", 0, 0, 0], ["Np", "2d", "2/3", "1/3", 0.25], ["Br", "12i", 0.0149, 0.3456, 0.6232]], "relaxed_in": "r²SCAN+rVV10", "starting_structure": "a calculated one from the Alexandria database"}, "values": {"band_gap_eV": 2.54, "gap_type": "between opposite spins", "valence_top_at": "M", "conduction_bottom_at": "Γ", "least_direct_gap_eV": 2.61, "least_direct_gap_at": "M", "band_gap_with_spin_orbit_eV": null}, "ground_state": {"method": "r²SCAN+rVV10", "program": "dft", "energy_above_hull_meV_per_atom": null, "band_gap_eV": 1.39, "magnetic_order": "ferromagnetic", "kind_of_order_is_decided_in_this_method": false}, "notes_on_the_results": {"notes": ["The valence top is in the minority spin, and the conduction bottom in the other.", "The remaining notes are on the crystal's structure and ground state.", "The magnetic order is undecided, since the lowest states are too close to rank with confidence. The spins lie 7.1 Å or more apart and hardly couple, so they would be paramagnetic at all but the lowest temperatures.", "The gap depends on the order: in r²SCAN+rVV10 and on the same k-points, another state, with opposed spins and no net moment, has a gap that is 0.10 eV wider.", "The f electrons can settle in several states here, and a plain start needn't reach the lowest. So after a first relaxation and search of the magnetic orders, the DFT code searched for it, on coarse settings and with no symmetry imposed. The r²SCAN+rVV10 structure and order were then found again, starting from that search's orbitals. A lower state may still exist, as in a larger cell. The crystal isn't compared with competing phases, since their orbitals weren't searched in that way. The ground state wasn't run with spin–orbit coupling, since such a run can't be started from chosen orbitals here."]}, "run_times": {"this_property": ["HSE06 single point with band energies (18 atoms, 18 k-points, bands at 3 k-points, spin-polarised): 5.0 min on 16 vCPUs (Intel Xeon).", "HSE06 single point with band energies, 2 runs (18 atoms, 18 k-points, bands at 3 k-points, spin-polarised): 1.8 to 2.5 min each on 32 vCPUs (Intel Xeon).", "PBEsol+U single point (18 atoms, 2×2×2 k-mesh, spin-polarised): 3.4 min on 4 vCPUs (Intel Xeon).", "PBEsol+U single point (18 atoms, 2×2×2 k-mesh, spin-polarised): 7 s on 16 vCPUs (Intel Xeon).", "PBEsol+U search for the lowest filling of the orbitals (18 atoms, 2×2×2 k-mesh, spin-polarised, light settings): 7.4 min on 4 vCPUs (Intel Xeon).", "Together these used 4.4 vCPU-hours."]}}